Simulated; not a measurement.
{"formula": "Co2Ir", "space_group": "C2/m", "property": "relaxed structure and formation energy", "method": {"name": "r²SCAN", "program": "dft", "known_error": "On magnetic metals in our tests, it missed measured formation enthalpies by 0.08 eV per atom and volumes by 2% on average. Its competing phases and elements may have used any of our builds. Put on one zero, their energies agreed within 0.13 meV per atom in nine of ten, but about one magnetic run in fifty ended in another state."}, "notes": ["A learned potential took the relaxation's first steps, and DFT finished it. No distortion of lower symmetry was looked for, except any that an order of spins or orbitals brings, so the crystal may be unstable against one.", "The values with spin–orbit coupling rest on a further run, with no atom moved and the spins started along c. All the others leave it out.", "The hull is built from a list of measured and predicted phases of these elements, in the same method. Most of those were relaxed by a learned potential and then loosely by DFT, which in a few left the potential's cell as it was.", "In our tests the cohesive energies of 22 transition metals missed by 0.4 eV per atom on average, and a compound carries its elements' errors in proportion.", "The states at the Fermi level are averaged over about 0.1 eV.", "A label such as Co1 counts that element's sites, in the structure's order.", "The formation energy is relative to ferromagnetic fcc Co (lower in r²SCAN than its usual form) and fcc Ir.", "r²SCAN puts the magnetic metals Cr, Fe and Co too low in energy beside many of their compounds, so one that has been made can seem unstable, most of all where that element is among its competing phases. In our tests, the formation energies of CoSb, Co₂P, Zr₂Co, HfCo₂, FeGe, FeSi and Cr₃Si lay about 0.1 to 0.2 eV per atom above measured ones, but those of Pt's alloys with Cr or Fe (CrPt₃, FePt, FePt₃ and Fe₃Pt) lay about as far below.", "The magnetic orders were compared without spin–orbit coupling, which is strong on Ir, and can change which is lowest.", "r²SCAN can give a metal moments that are too large, or that the real one lacks, and can choose the wrong order."], "caution": "Some of these results are doubtful; see the notes after them.", "structure": {"cell": {"a": 8.138, "b": 3.68, "c": 5.185, "beta": 107.5}, "sites": [["Co", "2a", 0, 0, 0], ["Co", "2c", 0, 0, 0.5], ["Co", "4i", 0.3322, 0, 0.1625], ["Ir", "4i", 0.3375, 0, 0.6769]], "relaxed_in": "r²SCAN", "before_relaxation": {"source": "a calculated one from the Alexandria database", "space_group": "C2/m", "cell": {"a": 8.095, "b": 3.668, "c": 5.15, "beta": 107.6}, "sites": [["Co", "2a", 0, 0, 0], ["Co", "2c", 0, 0, 0.5], ["Co", "4i", 0.333, 0, 0.1615], ["Ir", "4i", 0.3369, 0, 0.673]]}}, "values": {"formation_energy_eV_per_atom": 0.051, "energy_above_hull_meV_per_atom": 51, "cohesive_energy_eV_per_atom": 5.47, "band_gap_eV": 0.0, "states_at_fermi_level_per_eV_per_atom": 0.83, "unenhanced_sommerfeld_coefficient_mJ_per_K2_per_mol_of_atoms": 1.94, "density_g_per_cm3": 13.91, "volume_Å3_per_atom": 12.34, "magnetic_order": "ferromagnetic", "kind_of_order_is_decided_in_this_method": true, "net_moment_μB_per_formula_unit": 4.87, "formation_energy_with_spin_orbit_eV_per_atom": 0.049, "band_gap_with_spin_orbit_eV": 0.0, "states_at_fermi_level_with_spin_orbit_per_eV_per_atom": 0.85, "dimensions_of_bonding": 3, "is_polar": false, "nearest_neighbours_Å": {"Co–Ir": 2.53}, "neighbours": {"Co1": "4 Ir at 2.57 Å and 8 Co (6 at 2.58 and 2 at 2.59 Å) [cuboctahedron]", "Co2": "6 Ir (4 at 2.59 and 2 at 2.62 Å) and 6 Co (2 at 2.59 and 4 at 2.62 Å) [cuboctahedron]", "Co3": "5 Ir at 2.53 to 2.65 Å and 7 Co (5 at 2.58 and 2 at 2.62 Å) [cuboctahedron]", "Ir": "10 Co at 2.53 to 2.65 Å and 2 Ir at 2.68 Å [cuboctahedron]"}, "lowest_mixture_of_other_formulas": [{"formula": "Co", "share_of_atoms": 0.667}, {"formula": "Ir", "share_of_atoms": 0.333}], "energy_above_that_mixture_meV_per_atom": 51}, "notes_on_the_results": {"notes": ["Another structure of this formula, one from Alexandria in space group Cm, lies 30 meV per atom below the crystal. That structure has a formation energy of 0.022 eV per atom and 12.2 Å³ per atom, and is listed with 6 atoms in its primitive cell. On its own mesh of k-points, that structure's gap is zero in r²SCAN."]}, "run_times": {"relaxation_and_ground_state": ["The learned potential PET-OMat, first guess at the structure, which DFT may not use (6 atoms): 12 s on 4 vCPUs (AMD EPYC).", "r²SCAN single point, 10 runs (6 atoms): from 12 s (147 k-points, spin-polarised) to 38 s (576 k-points, spin-polarised, light settings) on 4 vCPUs (AMD EPYC), summing to 3.6 min.", "r²SCAN single point, 18 runs (spin-polarised): from 10 s (12 atoms, 288 k-points, light settings) to 39 s (12 atoms, 735 k-points) on 16 vCPUs (AMD EPYC), summing to 5.2 min.", "r²SCAN relaxation, 4 runs (spin-polarised): from 14 s (6 atoms, 540 k-points, 6 steps) to 62 s (12 atoms, 240 k-points, 7 steps) on 16 vCPUs (AMD EPYC), summing to 2.2 min.", "r²SCAN single point with band energies, 2 runs (6 atoms, 1,280 k-points, bands at 427 k-points, spin-polarised): 21 to 24 s each on 16 vCPUs (AMD EPYC).", "r²SCAN single point with density of states (6 atoms, 288 k-points, 2,304-point k-mesh for the density of states, spin-polarised): 13 s on 16 vCPUs (AMD EPYC).", "r²SCAN+SOC single point with density of states (6 atoms, 288 k-points, 2,304-point k-mesh for the density of states): 44 s on 16 vCPUs (AMD EPYC).", "Together these used 2.7 vCPU-hours."]}}